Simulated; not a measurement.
{"formula": "K2ScAlO4", "space_group": "I-4", "property": "spin–orbit splittings at the band edges", "method": {"name": "r²SCAN with spin–orbit coupling", "program": "dft", "known_error": "In our tests on 11 semiconductors with no atom heavier than tellurium, r²SCAN's split-off energies were typically 5% under the measured ones (in Carrier and Wei, arXiv:cond-mat/0403409), while its gaps are usually too narrow, and its spin splittings have had only one test against measurement (Sakano et al., arXiv:1205.3005)."}, "notes": ["The bands, and so the gap, were made self-consistent with spin–orbit coupling, with no atom moved.", "The remaining notes are on the crystal's structure and ground state.", "The gap in r²SCAN is typically 20 to 30% too narrow, by our tests."], "values": {"r²SCAN_gap_without_the_coupling_eV": 4.53, "r²SCAN_gap_with_the_coupling_eV": 4.53, "valence_top_at": "Γ", "conduction_bottom_at": "Γ", "valence_spin_splitting_meV": 0, "conduction_spin_splitting_meV": 0, "conduction_spin_splitting_coefficient_α_eV_Å": "under 0.05"}, "structure": {"cell": {"a": 5.65, "c": 8.038}, "sites": [["K", "2a", 0, 0, 0], ["K", "2c", 0, 0.5, 0.25], ["Sc", "2b", 0, 0, 0.5], ["Al", "2d", 0, 0.5, 0.75], ["O", "8g", 0.1246, 0.2678, 0.6307]], "relaxed_in": "r²SCAN", "starting_structure": "a calculated one from the Alexandria database"}, "ground_state": {"method": "r²SCAN", "program": "dft", "energy_above_hull_meV_per_atom": 66, "magnetic_order": "none"}, "notes_on_the_results": {"notes": ["Without the coupling, neither edge is a threefold level that lies clear of the other bands, so no split-off energy is given.", "Spins at the valence edge: the band's two branches lie within 1 meV of each other. At Γ the level is fourfold, or nearly, so no one linear coefficient describes it.", "Spins at the conduction edge: the band's two branches lie within 1 meV of each other. Near Γ they have no splitting that is linear in k, or one with a coefficient under 0.05 eV Å."]}, "run_times": {"this_property": ["r²SCAN+SOC single point with band energies (8 atoms, 4×4×4 k-mesh, with a search for the band edges over many further k-points): 11 s on 16 vCPUs (Intel Xeon)."]}}